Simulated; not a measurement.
{"fragment": "CH3C(C)N", "formula": "C3H3N", "face": "Co(0001)", "about": "Part of a network of reactions for the thermal atomic layer deposition of Co on itself. The slab was cut from the crystal at rev-vdW-DF2's lattice (a = 2.478, c = 4.003 Å), and is 6.0 Å thick, with its lowest 50% of atoms held. It's a magnet in rev-vdW-DF2, with up to 1.7 μB on an atom, and the learned potentials that proposed its structures take no spin. In rev-vdW-DF2's tests of this slab with Cl, CO and an adatom, a finer k-mesh than the energies' moved an energy of adsorption by up to 0.02 eV (1.2%), a wider cell (where the site was the same) by 0.01 eV (0.7%), and more held layers by 0.02 eV (0.9%), where the percentages are of those energies' mean size. r²SCAN+rVV10 makes the clean slab a stronger magnet than rev-vdW-DF2 does (1.80 μB an atom against 1.67), and can stand apart on it: counted from CH₄ and H₂, it puts a C atom 0.67 eV higher, against at most 0.13 on the pure metals without spin.", "method": "Plane-wave PAW DFT. rev-vdW-DF2 made the structures and vibrations, from starts that learned potentials proposed, and r²SCAN+rVV10, optB88-vdW and RPBE are single points on those structures. optB88-vdW is close kin to rev-vdW-DF2, so their agreement shows little, and RPBE has no dispersion, so it binds large fragments too weakly. A star marks what is adsorbed. Each fragment is alone in its cell on a clean face, where a film that grows is crowded and rough. Energies are electronic, with no zero-point energy unless they say so. The slab is Co64, with its lowest 32 atoms held, in a cell of 0.85 nm² by 22.5 Å, with a dipole correction. Its k-mesh is 2×2 shifted for structures and 3×3 shifted for energies, which are extrapolated from a Gaussian smearing of 0.2 eV. Each energy had a search for lower electronic states. rev-vdW-DF2's also tested for a magnet, and the other methods have spin only where it found one. Free molecules and solids were relaxed in rev-vdW-DF2 too, in cells and meshes of their own, and each method has one cutoff for them and the slab. Atoms count as bonded within 1.22 times the sum of their covalent radii plus 0.1 Å, and hollows of different stacking aren't told apart. Wavenumbers are with the slab held still, so by the reduced mass the stretch of a bond to one of its atoms is too low, by up to about half where that atom is much the lighter.", "search": "The learned potential PET-MAD relaxed 112 starts, which were made by docking it at random sites. It then tried 64 changes to the lowest. Another learned potential relaxed 144 more starts. DFT relaxed 3 of the proposed structures.", "known_errors": ["Against 9 binding energies of H, O and small molecules on Ru, Rh and Ir, derived from measurements, the mean absolute error was 0.33 eV (29% of the mean size) in rev-vdW-DF2, 0.49 (43%) in r²SCAN+rVV10, 0.33 (29%) in optB88-vdW and 0.29 (25%) in RPBE. In rev-vdW-DF2, all of them were too strong. RPBE's error is mostly that of NH₃ and two alkanes, which it binds too weakly or not at all. In rev-vdW-DF2, 7 differences between them of over 0.2 eV (0.61 on average) were 25% off, and 100% had the right sign. So rev-vdW-DF2 missed our pass mark (0.2 eV and 25%, with differences under 50% off and 85% right in sign). Trends between faces are barely tested. No measured case had a halogen, a precursor or a large ligand, or was on Mo or a compound.", "A random 75 early fragments were searched again, about three times as hard and from another seed. In rev-vdW-DF2 that found a state over 0.1 eV lower (3% of a mean formation energy) in 6 of them, by at most 0.8 eV. The larger ones among them had had about 50 to 65 starts on PET-MAD, where later ones have 112."], "first_starts_that_became_something_else_on_PET-MAD": {"CH3CNC*": 2, "cyclo[C(CH3)CN]*": 1}, "formation_energy_eV": {"reaction": "3 CH4(g) + NH3(g) → CH3C(C)N* + 6 H2(g)", "rev-vdW-DF2": 3.3, "r²SCAN+rVV10": 4.15, "optB88-vdW": 3.35, "RPBE": 4.85, "range": "1.55 eV, 40% of their mean size (0.85 eV without RPBE)", "signs": "agree"}, "in_rev-vdW-DF2": {"bonded": "C to 3 Co; C to 1 Co; N to 3 Co", "bonds_to_the_slab_Å": {"C1–Co(s)": [1.86, 1.89, 1.93], "C2–Co(s)": [2.03], "N7–Co(s)": [1.88, 1.93, 1.95]}, "own_bonds_Å": {"C1–C2": 1.45, "C2–C3": 1.49, "C3–H4": 1.1, "C3–H5": 1.1, "C3–H6": 1.1, "C2–N7": 1.38}, "bader_charge_e": -1.08, "bader_charges_e": {"C1": -0.52, "C2": 0.35, "C3": 0.03, "H4": 0.03, "H5": 0.03, "H6": 0.03, "N7": -1.04}, "work_function_eV": {"clean": 5.21, "with_it": 4.66}, "d_band_centre_of_the_bonded_atoms_when_clean_eV": -1.39, "moment_of_the_cell_μB": {"clean": 106.89, "with_it": 104.16}, "largest_move_of_a_slab_atom_Å": 0.14, "wavenumbers_cm-1": "112 146 173 308 322 379 417 515 558 602 861 937 998 1147 1298 1347 1415 1420 2936 2999 3032", "poses_and_their_eV_above_it_on_the_structures_mesh": [["C to 3 Co; C to 1 Co; N to 3 Co", 0.0], ["C to 3 Co; C to 1 Co; N to 3 Co", 0.15], ["C to 3 Co; N to 3 Co", 0.35]], "structure_Å": "C1 0.00 0.00 1.22; C2 0.24 1.23 1.93; C3 -0.47 1.70 3.16; H4 -0.61 2.79 3.13; H5 -1.44 1.20 3.26; H6 0.14 1.46 4.05; N7 1.17 2.02 1.27; Co(s) -1.33 -0.78 0.12; Co(s) 1.20 -0.80 0.04; Co(s) -0.15 1.45 -0.05; Co(s) 2.44 1.36 0.06; Co(s) 1.16 3.57 0.13"}, "run_times": ["a search for a fragment's poses with the learned potential PET-MAD (71 atoms): 471 s on 16 vCPUs (Intel Xeon).", "relaxations with a learned potential, and not DFT (71 atoms): 15 s on one shared H100.", "rev-vdW-DF2 relaxation of a slab, 4 runs (64 to 71 atoms): 82 to 712 s each on 16 vCPUs (AMD EPYC, Intel Xeon).", "rev-vdW-DF2 single point on a slab, with a search for lower electronic states, 3 runs (64 to 71 atoms): 138 to 297 s each on 16 vCPUs (Intel Xeon).", "r²SCAN+rVV10 single point on a slab, with a search for lower electronic states, 2 runs (64 to 71 atoms): 241 to 262 s each on 16 vCPUs (AMD EPYC).", "optB88-vdW single point on a slab, with a search for lower electronic states, 2 runs (64 to 71 atoms): 145 to 277 s each on 16 vCPUs (AMD EPYC, Intel Xeon).", "RPBE single point on a slab, with a search for lower electronic states, 2 runs (64 to 71 atoms): 124 to 421 s each on 16 vCPUs (AMD EPYC, Intel Xeon).", "rev-vdW-DF2 force constants of an adsorbate by finite differences in the DFT code, 2 runs (71 atoms): 460 to 577 s each on 16 vCPUs (AMD EPYC, Intel Xeon)."]}